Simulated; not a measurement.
{"material": "amorphous Hf₀.₈Al₀.₂O₁.₉ on InP", "family": "amorphous insulators on silicon, germanium and other cubic channels", "design": {"channel": "InP", "host": "Hf", "guest": "Al", "share": 0.2, "nitrogen": 0}, "what": "one cell of amorphous Hf₀.₈Al₀.₂O₁.₉", "formula": "Al8Hf32O76", "method": "Quenched from the melt with the learned potential PET-MAD, which also gave the vibrations, and relaxed with its cell in r²SCAN (our DFT code). The gap with vibrations is from one snapshot, so its difference from the gap at rest is noisy. A gap is at Γ. It passes over one filled level for every 20 anions, and up to as many empty ones that are spread over fewer than ten atoms. The optical permittivity is from r²SCAN in VASP.", "check_against_measurements": {"summary": "This method failed its check, against internal photoemission from one group on 12 channels and photoemission from seven groups on silicon. Between channels, a change in the insulator's conduction edge over the channel's valence edge was 0.68 eV off (root mean square), where 0.5 was allowed and predicting no change gives 0.70. A change of insulator was 0.69 eV off for electrons, against 0.64, and 0.87 for holes, against 0.92. Without silica, both were about twice as far off as predicting no change. Against internal photoemission, the conduction edges of insulators other than silica lay 0.5 eV too low on silicon, on average, and 0.5 eV too high on germanium. Barriers for holes were 0.7 eV too high on average, and Al₂O₃'s and HfO₂'s on silicon 0.9 to 2.3 eV too high. Nine of the alloy channels weren't compared, SiGe among them. The channel's gap, which the barrier for electrons subtracts, is unchecked, as are the density, the permittivity and the bonds.", "properties": {}}, "caveats": ["By our own rule, a cell is partly crystallised if its cations' strongest Bragg peak is over half a perfect crystal's. Glassy ones have 0.15 to 0.4 of it, and some lie between.", "The hybrid's gaps of these glasses can miss those of real films by about 2 eV either way. Silica's is 9.9 eV against a measured 8.9 (Afanas'ev and Stesmans, 2000)."], "quench_ps": 14.7, "partly_crystallised": false, "density_g_cm3": 7.856, "optical_permittivity_zz": 3.791, "gap_ev": {"r2scan": 4.603, "hse06": 5.686, "dielectric_dependent_pbe0": 6.573, "dielectric_dependent_pbe0_with_vibrations": 6.382}, "cations": {"Al": {"anions_around": 4.25, "median_bond_angstrom": 1.78}, "Hf": {"anions_around": 6.25, "median_bond_angstrom": 2.112}}, "largest_force_left_ev_angstrom": 0.019, "structure_from_learned_potential": {"lattice_angstrom": [[11.477, 0.0, 0.0], [0.0, 11.477, 0.0], [0.0, 0.0, 11.477]], "sites_fractional": [["O", 0.1512, 0.9617, 0.3769], ["Al", 0.1158, 0.2766, 0.8576], ["O", 0.9841, 0.8923, 0.2118], ["O", 0.0131, 0.4976, 0.4021], ["Hf", 0.8681, 0.5741, 0.0301], ["O", 0.6974, 0.9823, 0.5821], ["Hf", 0.1556, 0.7279, 0.761], ["O", 0.7489, 0.7824, 0.3362], ["Hf", 0.2666, 0.4853, 0.6684], ["O", 0.7729, 0.6414, 0.8747], ["O", 0.3314, 0.438, 0.2841], ["Hf", 0.0549, 0.042, 0.2551], ["O", 0.4349, 0.4957, 0.5827], ["Hf", 0.7166, 0.8111, 0.9435], ["O", 0.9549, 0.4928, 0.8844], ["O", 0.2114, 0.8048, 0.1163], ["Hf", 0.493, 0.6752, 0.6671], ["Hf", 0.2902, 0.0547, 0.4463], ["O", 0.5693, 0.7086, 0.963], ["Hf", 0.1421, 0.6234, 0.4447], ["O", 0.1558, 0.4172, 0.8058], ["O", 0.5658, 0.9261, 0.4273], ["O", 0.35, 0.2583, 0.146], ["O", 0.4019, 0.0611, 0.3068], ["O", 0.6642, 0.5784, 0.1023], ["Hf", 0.2211, 0.9368, 0.0169], ["O", 0.5029, 0.1637, 0.8412], ["O", 0.1404, 0.6048, 0.2613], ["Hf", 0.688, 0.8112, 0.4942], ["O", 0.6209, 0.1476, 0.3847], ["O", 0.0407, 0.7552, 0.4373], ["Hf", 0.4603, 0.9742, 0.8309], ["O", 0.1324, 0.6036, 0.627], ["O", 0.312, 0.6685, 0.4119], ["O", 0.921, 0.3332, 0.675], ["O", 0.9376, 0.0487, 0.407], ["O", 0.3451, 0.9036, 0.4933], ["Hf", 0.0243, 0.9093, 0.5019], ["Hf", 0.4715, 0.2346, 0.2849], ["O", 0.7797, 0.1247, 0.7501], ["O", 0.3291, 0.2422, 0.4295], ["Hf", 0.4606, 0.2969, 0.5666], ["Hf", 0.8702, 0.2741, 0.0771], ["O", 0.5497, 0.1138, 0.154], ["Al", 0.1064, 0.4995, 0.933], ["Al", 0.5846, 0.0581, 0.5085], ["Hf", 0.8, 0.157, 0.337], ["O", 0.6168, 0.9683, 0.9103], ["O", 0.7552, 0.4714, 0.4102], ["O", 0.777, 0.299, 0.2352], ["O", 0.3438, 0.3149, 0.7045], ["Al", 0.3559, 0.2106, 0.8181], ["O", 0.0406, 0.5561, 0.074], ["O", 0.7891, 0.8645, 0.7905], ["Hf", 0.9775, 0.1871, 0.5944], ["Al", 0.8058, 0.9847, 0.6945], ["O", 0.3116, 0.0659, 0.7676], ["O", 0.8691, 0.5376, 0.2105], ["O", 0.4509, 0.8121, 0.2639], ["O", 0.5531, 0.5592, 0.7705], ["Al", 0.4069, 0.7927, 0.4138], ["Hf", 0.6768, 0.0556, 0.0488], ["O", 0.7495, 0.1962, 0.9812], ["Hf", 0.545, 0.9664, 0.2588], ["Hf", 0.2108, 0.6363, 0.1038], ["O", 0.7874, 0.4196, 0.0406], ["O", 0.9909, 0.72, 0.7838], ["O", 0.5513, 0.3628, 0.1897], ["O", 0.8598, 0.8202, 0.5646], ["O", 0.1472, 0.0841, 0.5628], ["O", 0.8421, 0.2469, 0.4838], ["O", 0.4537, 0.1145, 0.5604], ["O", 0.61, 0.2758, 0.6422], ["Hf", 0.1483, 0.016, 0.7255], ["Hf", 0.179, 0.2551, 0.1088], ["O", 0.8091, 0.9482, 0.0316], ["O", 0.9544, 0.01, 0.6491], ["O", 0.171, 0.1816, 0.2818], ["O", 0.8586, 0.5401, 0.6436], ["O", 0.065, 0.2935, 0.4923], ["Hf", 0.8403, 0.7091, 0.7048], ["O", 0.1776, 0.6392, 0.9215], ["Hf", 0.6992, 0.4658, 0.2436], ["Al", 0.8691, 0.4438, 0.7669], ["O", 0.7329, 0.0143, 0.2388], ["Hf", 0.6227, 0.5277, 0.9159], ["O", 0.2461, 0.2266, 0.9254], ["Hf", 0.4292, 0.5257, 0.4019], ["O", 0.2389, 0.4607, 0.4939], ["O", 0.6717, 0.7133, 0.64], ["O", 0.1429, 0.0729, 0.0915], ["O", 0.4971, 0.4171, 0.9591], ["Hf", 0.1838, 0.3373, 0.3745], ["O", 0.3859, 0.6086, 0.1075], ["O", 0.0685, 0.1716, 0.7613], ["Hf", 0.4034, 0.4241, 0.102], ["O", 0.1598, 0.8942, 0.8611], ["O", 0.5146, 0.3628, 0.4132], ["O", 0.2278, 0.4387, 0.042], ["O", 0.1372, 0.8615, 0.6377], ["Hf", 0.886, 0.4255, 0.5039], ["O", 0.7307, 0.4, 0.822], ["O", 0.3219, 0.641, 0.7261], ["Al", 0.0181, 0.5104, 0.2378], ["O", 0.0314, 0.286, 0.9903], ["O", 0.0824, 0.3679, 0.2199], ["Hf", 0.5362, 0.698, 0.1439], ["O", 0.3845, 0.9478, 0.9805], ["O", 0.8284, 0.7397, 0.0681], ["O", 0.5522, 0.5804, 0.2878], ["Hf", 0.6658, 0.2374, 0.7975], ["O", 0.5173, 0.7107, 0.4885], ["O", 0.6204, 0.8611, 0.124], ["Hf", 0.8212, 0.8591, 0.1966], ["O", 0.9242, 0.15, 0.1953], ["O", 0.4717, 0.837, 0.7352]]}, "structure_after_r2scan": {"lattice_angstrom": [[11.276, 0.055, 0.287], [0.055, 11.738, 0.042], [0.287, 0.042, 11.415]], "sites_fractional": [["O", 0.1559, 0.9694, 0.3787], ["Al", 0.1144, 0.2791, 0.8564], ["O", 0.0167, 0.9086, 0.1642], ["O", 0.0076, 0.5007, 0.4052], ["Hf", 0.8641, 0.5756, 0.0346], ["O", 0.6939, 0.9789, 0.5854], ["Hf", 0.1534, 0.729, 0.7586], ["O", 0.7755, 0.7956, 0.3336], ["Hf", 0.2666, 0.4854, 0.6606], ["O", 0.7697, 0.6445, 0.8757], ["O", 0.3312, 0.427, 0.2785], ["Hf", 0.0628, 0.0486, 0.2569], ["O", 0.4346, 0.4782, 0.5746], ["Hf", 0.7172, 0.8111, 0.9496], ["O", 0.9532, 0.4955, 0.8869], ["O", 0.2273, 0.7861, 0.1144], ["Hf", 0.4914, 0.6977, 0.6723], ["Hf", 0.2948, 0.0543, 0.4538], ["O", 0.5639, 0.7143, 0.9687], ["Hf", 0.1388, 0.6231, 0.4415], ["O", 0.1535, 0.4167, 0.8011], ["O", 0.5797, 0.9296, 0.4188], ["O", 0.3536, 0.2552, 0.1391], ["O", 0.4053, 0.0598, 0.3085], ["O", 0.6691, 0.5808, 0.0996], ["Hf", 0.1818, 0.921, 0.0306], ["O", 0.495, 0.1621, 0.8448], ["O", 0.1443, 0.5976, 0.2587], ["Hf", 0.6969, 0.8152, 0.4907], ["O", 0.6226, 0.1478, 0.39], ["O", 0.0554, 0.7643, 0.43], ["Hf", 0.4502, 0.9787, 0.8507], ["O", 0.1308, 0.6063, 0.6238], ["O", 0.3165, 0.6631, 0.4141], ["O", 0.9108, 0.3321, 0.6841], ["O", 0.9272, 0.0228, 0.3895], ["O", 0.3473, 0.9028, 0.4955], ["Hf", 0.0233, 0.9105, 0.5035], ["Hf", 0.4722, 0.2312, 0.2763], ["O", 0.7515, 0.1228, 0.7658], ["O", 0.3307, 0.2396, 0.4256], ["Hf", 0.4683, 0.2938, 0.5605], ["Hf", 0.8697, 0.2751, 0.0832], ["O", 0.5544, 0.1115, 0.1519], ["Al", 0.1064, 0.4978, 0.9314], ["Al", 0.5834, 0.0518, 0.5085], ["Hf", 0.8004, 0.153, 0.3404], ["O", 0.6067, 0.9636, 0.9273], ["O", 0.7536, 0.4586, 0.4149], ["O", 0.7733, 0.2947, 0.2441], ["O", 0.3388, 0.3087, 0.6948], ["Al", 0.3506, 0.2058, 0.8073], ["O", 0.0405, 0.5533, 0.0752], ["O", 0.7832, 0.8646, 0.7892], ["Hf", 0.9797, 0.1916, 0.6062], ["Al", 0.7912, 0.9915, 0.7032], ["O", 0.3047, 0.0636, 0.7675], ["O", 0.8656, 0.5417, 0.218], ["O", 0.4522, 0.8115, 0.2671], ["O", 0.5408, 0.5726, 0.7704], ["Al", 0.4041, 0.788, 0.4169], ["Hf", 0.6882, 0.0592, 0.0427], ["O", 0.753, 0.2043, 0.9836], ["Hf", 0.5484, 0.9619, 0.254], ["Hf", 0.2174, 0.6252, 0.0961], ["O", 0.7928, 0.4196, 0.0589], ["O", 0.9874, 0.7155, 0.7873], ["O", 0.5537, 0.362, 0.1793], ["O", 0.8677, 0.8169, 0.5624], ["O", 0.1435, 0.0875, 0.569], ["O", 0.8511, 0.2353, 0.4853], ["O", 0.452, 0.1134, 0.5631], ["O", 0.6094, 0.2864, 0.6506], ["Hf", 0.1407, 0.0145, 0.734], ["Hf", 0.1805, 0.2546, 0.1043], ["O", 0.8184, 0.9482, 0.0192], ["O", 0.941, 0.0179, 0.6484], ["O", 0.1689, 0.185, 0.2819], ["O", 0.8616, 0.5408, 0.6444], ["O", 0.0647, 0.3019, 0.5013], ["Hf", 0.8406, 0.71, 0.7027], ["O", 0.1797, 0.6344, 0.9145], ["Hf", 0.6994, 0.4611, 0.2461], ["Al", 0.8695, 0.45, 0.7709], ["O", 0.7386, 0.0166, 0.2256], ["Hf", 0.6158, 0.5395, 0.9091], ["O", 0.245, 0.2323, 0.9207], ["Hf", 0.4214, 0.5112, 0.3976], ["O", 0.2379, 0.462, 0.4866], ["O", 0.6745, 0.7173, 0.6398], ["O", 0.1509, 0.0804, 0.0902], ["O", 0.5103, 0.4041, 0.9448], ["Hf", 0.1848, 0.3362, 0.3715], ["O", 0.3961, 0.5931, 0.1055], ["O", 0.0618, 0.1703, 0.7719], ["Hf", 0.4094, 0.4148, 0.09], ["O", 0.1424, 0.891, 0.8655], ["O", 0.52, 0.3572, 0.4006], ["O", 0.2329, 0.4368, 0.034], ["O", 0.1322, 0.867, 0.6413], ["Hf", 0.8834, 0.4198, 0.5082], ["O", 0.7275, 0.4123, 0.8293], ["O", 0.3201, 0.6424, 0.7101], ["Al", 0.0169, 0.5097, 0.239], ["O", 0.0321, 0.2936, 0.9931], ["O", 0.0817, 0.3686, 0.2227], ["Hf", 0.5366, 0.6945, 0.1491], ["O", 0.35, 0.9512, 0.9873], ["O", 0.8416, 0.7434, 0.0661], ["O", 0.5535, 0.579, 0.2932], ["Hf", 0.6525, 0.2528, 0.8093], ["O", 0.5221, 0.7278, 0.4952], ["O", 0.6355, 0.8499, 0.1304], ["Hf", 0.8425, 0.8689, 0.1855], ["O", 0.9314, 0.1542, 0.1981], ["O", 0.4635, 0.8454, 0.7506]]}, "run_times": ["r²SCAN and HSE06 on the channel's crystal in our DFT code (8 atoms): 28 s on 16 vCPUs (AMD EPYC).", "melt, quench and vibrations of the glass with PET-MAD, 6 runs (116 atoms): 1,861 to 2,797 s each on 4 vCPUs (AMD EPYC).", "r²SCAN relaxation of the glass in our DFT code, 6 runs (116 atoms): 190 to 754 s each on 16 vCPUs (AMD EPYC, Intel Xeon).", "levels of the glass in our DFT code, once with HSE06 and twice with dielectric-dependent PBE0, 6 runs (116 atoms): 586 to 992 s each on 16 vCPUs (AMD EPYC, Intel Xeon).", "melt and quench of the insulator on the channel with PET-MAD, 10 runs (245 atoms): 903 to 2,531 s each on 16 vCPUs (AMD EPYC, Intel Xeon).", "r²SCAN relaxation of the stack in our DFT code, 10 runs (245 atoms): 271 to 1,148 s each on 16 vCPUs (AMD EPYC, Intel Xeon)."]}